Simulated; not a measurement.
{"formula": "LaAu2GaAl", "space_group": "I-4m2", "property": "relaxed structure and formation energy", "method": {"name": "r²SCAN", "program": "our DFT code", "known_error": "On alloys and other crystals with few anions or none in our tests, it missed measured formation enthalpies by 0.05 eV per atom and volumes by 1.5% on average. Its competing phases and elements may have used any of our builds. Put on one zero, their energies agreed within 0.13 meV per atom in nine of ten, but about one magnetic run in fifty ended in another state."}, "notes": ["A learned potential took the relaxation's first steps, and DFT finished it. No distortion of lower symmetry was looked for, except any that an order of spins or orbitals brings, so the crystal may be unstable against one.", "The values with spin–orbit coupling rest on a further run, with no atom moved. All the others leave it out. In our tests on six compounds, our DFT code and VASP differed by 0.01 eV per atom on average in the coupling's effect on the formation energy.", "The hull is built from a list of measured and predicted phases of these elements, in the same method. Most of those were relaxed by a learned potential and then loosely by DFT, which in a few left the potential's cell as it was.", "In our tests the cohesive energies of 22 transition metals missed by 0.4 eV per atom on average, and a compound carries its elements' errors in proportion.", "The states at the Fermi level are averaged over about 0.1 eV.", "The formation energy is relative to double hcp La, fcc Au, α-Ga and fcc Al."], "values": {"formation_energy_eV_per_atom": -0.773, "energy_above_hull_meV_per_atom": 32, "cohesive_energy_eV_per_atom": 4.21, "band_gap_eV": 0.0, "states_at_fermi_level_per_eV_per_atom": 0.44, "unenhanced_sommerfeld_coefficient_mJ_per_K2_per_mol_of_atoms": 1.04, "density_g_per_cm3": 9.94, "volume_Å3_per_atom": 21.04, "magnetic_order": "none", "formation_energy_with_spin_orbit_eV_per_atom": -0.808, "band_gap_with_spin_orbit_eV": 0.0, "states_at_fermi_level_with_spin_orbit_per_eV_per_atom": 0.43, "dimensions_of_bonding": 3, "is_polar": false, "nearest_neighbours_Å": {"Au–Al": 2.59, "Au–Ga": 2.59, "La–Au": 3.37}, "neighbours": {"La": "8 Au at 3.37 Å, 4 Ga at 3.53 Å and 4 Al at 3.53 Å", "Au": "2 Ga at 2.59 Å, 2 Al at 2.59 Å, 1 Au at 2.76 Å and 4 La at 3.37 Å", "Ga": "4 Au at 2.59 Å, 4 Al at 3.07 Å and 4 La at 3.53 Å [distorted cuboctahedron]", "Al": "4 Au at 2.59 Å, 4 Ga at 3.07 Å and 4 La at 3.53 Å [distorted cuboctahedron]"}, "lowest_mixture_of_other_formulas": [{"formula": "La2Au4Ga3Al", "space_group": "P-4m2", "share_of_atoms": 0.667, "formation_energy_eV_per_atom": -0.78, "structure_is_from": "Alexandria"}, {"formula": "LaAu2Al2", "space_group": "P4/nmm", "share_of_atoms": 0.333, "formation_energy_eV_per_atom": -0.83, "structure_is_by_analogy": true}], "energy_above_that_mixture_meV_per_atom": 23}, "structure": {"cell": {"a": 4.347, "c": 11.135}, "sites": [["La", "2a", 0, 0, 0], ["Au", "4e", 0, 0, 0.3758], ["Ga", "2c", 0, 0.5, 0.25], ["Al", "2d", 0, 0.5, 0.75]], "relaxed_in": "r²SCAN", "before_relaxation": {"source": "a calculated one from the Alexandria database", "space_group": "I-4m2", "cell": {"a": 4.356, "c": 11.317}, "sites": [["La", "2a", 0, 0, 0], ["Au", "4e", 0, 0, 0.3774], ["Ga", "2c", 0, 0.5, 0.25], ["Al", "2d", 0, 0.5, 0.75]]}}, "notes_on_the_results": {"notes": ["The crystal lies 32 meV per atom above another structure of this formula, one from OQMD in space group P4/nmm. That structure has a formation energy of −0.805 eV per atom and 20.8 Å³ per atom, and is listed with 10 atoms in its primitive cell. On its own mesh of k-points, that structure's gap is zero in r²SCAN.", "No lower state came from starting with parallel or opposed spins."]}, "run_times": {"relaxation_and_ground_state": ["The learned potential PET-MAD, first guess at the structure, which DFT may not use (5 atoms): 38 s on 4 vCPUs (AMD EPYC).", "Our DFT code, r²SCAN single point, 8 runs: from 9 s (5 atoms, 288 k-points, light settings) to 37 s (10 atoms, 144 k-points, spin-polarised, light settings) on 4 vCPUs (Intel Xeon), summing to 2.4 min.", "Our DFT code, r²SCAN single point (10 atoms, 144 k-points, spin-polarised, light settings): 17 s on 16 vCPUs (Intel Xeon).", "Our DFT code, r²SCAN relaxation, 2 runs (5 atoms): 22 s (400 k-points, 6 steps) and 49 s (864 k-points, 5 steps) on 4 vCPUs (Intel Xeon).", "Our DFT code, r²SCAN single point with band energies (5 atoms, 512 k-points, bands at 184 k-points): 25 s on 4 vCPUs (Intel Xeon).", "Our DFT code, r²SCAN single point with density of states (5 atoms, 243 k-points, 1,944-point k-mesh for the density of states): 17 s on 4 vCPUs (Intel Xeon).", "Our DFT code, r²SCAN+SOC single point with density of states (5 atoms, 243 k-points, 1,944-point k-mesh for the density of states): 18 s on 16 vCPUs (AMD EPYC).", "Together these used 29 vCPU-minutes."]}}